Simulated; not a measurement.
{"formula": "RbBeSnCl5", "space_group": "C2/c", "property": "orbital make-up of the electronic states", "method": {"name": "r²SCAN+rVV10, with Löwdin's projections of the states", "program": "our DFT code", "known_error": "In our tests on 61 crystals, our DFT code and VASP agreed within 0.05 eV on a centre and 1 point on a share nine times in ten, but another choice of orbitals often changes a share by 10 to 60% of itself, and typically moves a centre by 0.1 eV, or by 0.3 for an early metal's d and 0.7 for a metal's p."}, "notes": ["Our DFT code projects the states on free atoms' orbitals, made orthogonal by Löwdin's method, and our own script averages over energy, so counts and shares are approximate.", "A shell's centre is the mean energy of the middle 80% of its filled states, over all its element's atoms, and its marks are the means around their 10% and 90% points. Its count includes its share of the bonds, so a formally empty shell has one too.", "Energies are from the valence-band top, and states are counted down to −17 eV. A shell may have gaps between its marks, so its centre is a mean and needn't be a level. Weight in a distant band can pull a mark far out, and the centre too.", "The shares of the highest filled and the lowest empty state are means over any states that are degenerate with them. Those within 0.3 eV can differ, since a flatter band nearby can outweigh that state.", "The rest of the states lies in shells that aren't named, such as most elements' outer s, or in no orbital, as between the atoms. Most metals' empty p shells aren't projected on, so their neighbours' counts and shares take in part of that weight.", "These states are calculated without spin–orbit coupling, which would split Rb 4p and Sn 5p.", "The remaining notes are on the crystal's structure and ground state.", "The gap of a halide in r²SCAN+rVV10 is typically 25 to 35% too narrow, by our tests."], "structure": {"cell": {"a": 8.85, "b": 12.005, "c": 9.508, "beta": 115.33}, "sites": [["Rb", "4e", 0, 0.362, 0.25], ["Be", "4e", 0, 0.6905, 0.25], ["Sn", "4a", 0, 0, 0], ["Cl", "4e", 0, 0.1037, 0.25], ["Cl", "8f", 0.1162, 0.2151, 0.6479], ["Cl", "8f", 0.1667, 0.4082, 0.9243]], "relaxed_in": "r²SCAN+rVV10", "starting_structure": "a calculated one from the Alexandria database"}, "values": {"filled_shells": {"Rb 4p": {"electrons_per_atom": 6.0, "centre_eV": -9.93, "lower_mark_eV": -10.0, "upper_mark_eV": -9.9}, "Sn 5s": {"electrons_per_atom": 1.9, "centre_eV": -4.78, "lower_mark_eV": -7.7, "upper_mark_eV": -0.4}, "Sn 5p": {"electrons_per_atom": 1.3, "centre_eV": null, "lower_mark_eV": null, "upper_mark_eV": -2.6}, "Cl 3p": {"electrons_per_atom": 5.5, "centre_eV": -2.84, "lower_mark_eV": -4.7, "upper_mark_eV": -1.7}}, "shares_within_0.3_eV_of_the_valence_band_top_percent": {"Cl 3p": 62, "Sn 5s": 33, "Sn 5p": 1, "the rest": 4}, "shares_within_0.3_eV_of_the_conduction_band_bottom_percent": {"Sn 5p": 73, "Cl 3p": 10, "the rest": 17}, "shares_of_the_highest_filled_state_percent": {"Cl 3p": 63, "Sn 5s": 34, "the rest": 3}, "shares_of_the_lowest_empty_state_percent": {"Sn 5p": 75, "Cl 3p": 8, "the rest": 16}}, "ground_state": {"method": "r²SCAN+rVV10", "program": "our DFT code", "energy_above_hull_meV_per_atom": 75, "magnetic_order": "none"}, "notes_on_the_results": {"notes": ["Part of Sn 5p lies far down, among the s bands, which pull its lower mark down to −15.1 eV, and can pull its centre too, which comes out at −5.22 eV, so neither is given as a value.", "The highest energy at which Rb 4p holds most of the states is −9.88 eV, and the next band begins 2.70 eV above that."]}, "run_times": {"this_property": ["Our DFT code, r²SCAN+rVV10 single point with density of states (16 atoms, 48 k-points, 567-point k-mesh for the density of states): 55 s on 16 vCPUs (Intel Xeon)."]}}